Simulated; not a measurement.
{"formula": "Sn4SeS5", "space_group": "C2/m", "property": "band gap", "method": {"name": "HSE06, without phonons or spin–orbit coupling, but for the values that name the coupling", "program": "dft", "known_error": "In our tests HSE06 closed several narrow gaps, of up to 0.3 eV, and an optical one of 0.75 eV. A zero can also be false where the real crystal has a lower symmetry."}, "notes": ["The calculation keeps the crystal's symmetry, so it could miss a gap that needs orbitals or charges to order, or atoms to pair."], "values": {"band_gap_eV": 0.0, "band_gap_with_spin_orbit_eV": 0.0}, "structure": {"cell": {"a": 16.766, "b": 3.754, "c": 8.344, "beta": 101.52}, "sites": [["Sn", "4i", 0.1722, 0, 0.0886], ["Sn", "4i", 0.4932, 0, 0.7251], ["Se", "2a", 0, 0, 0], ["S", "2c", 0, 0, 0.5], ["S", "4i", 0.3272, 0, 0.1384], ["S", "4i", 0.3336, 0, 0.701]], "relaxed_in": "r²SCAN+rVV10", "starting_structure": "a calculated one from the Alexandria database"}, "ground_state": {"method": "r²SCAN+rVV10", "program": "dft", "energy_above_hull_meV_per_atom": 104, "band_gap_eV": 0.0, "band_gap_with_spin_orbit_eV": 0.0, "magnetic_order": "none"}, "notes_on_the_results": {"notes": ["When HSE06 is made self-consistent with spin–orbit coupling, there is still no gap."]}, "run_times": {"this_property": ["HSE06 single point with band energies (10 atoms, 80 k-points, bands at 9 k-points): 30 s on 16 vCPUs (AMD EPYC).", "r²SCAN+SOC single point with band energies (10 atoms, 108 k-points, with a search for the band edges over many further k-points): 31 s on 16 vCPUs (AMD EPYC).", "HSE06+SOC single point with band energies (10 atoms, 80 k-points, bands at 5 k-points): 3.4 min on 32 vCPUs (AMD EPYC).", "r²SCAN single point (10 atoms, 36 k-points): 10 s on 4 vCPUs (AMD EPYC).", "r²SCAN single point (10 atoms, 400 k-points): 11 s on 16 vCPUs (AMD EPYC).", "r²SCAN single point with band energies (10 atoms, 192 k-points, bands at 239 k-points): 15 s on 16 vCPUs (AMD EPYC).", "Together these used 2.2 vCPU-hours."]}}